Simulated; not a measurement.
{"formula": "BaSr2CoO5", "space_group": "I4/mcm", "property": "magnetic ground state among collinear orders", "method": {"name": "r²SCAN+U (U = 2.3 eV on Co)", "program": "dft", "known_error": "On oxides and halides with a U in our tests, it told rightly whether a magnet has a net moment or is an antiferromagnet in 158 of 184, missed measured ordered moments by 0.3 μB on average, and gave an order to 10 of 11 that really have none. Its competing phases and elements may have used one too. Put on one zero, their energies agreed within 0.13 meV per atom in nine of ten, but about one magnetic run in fifty ended in another state."}, "notes": ["The moments are spins alone, and a site's is that within a sphere whose radius is about 0.4 of its atom's shortest bond.", "A label such as O2 counts that element's sites, in the structure's order.", "In our tests on oxides, the gap in r²SCAN with a U missed measured ones by 0.5 eV on average, and was about as often too wide as too narrow."], "caution": "Some of these results are doubtful; see the notes after them.", "values": {"magnetic_order": "antiferromagnetic", "kind_of_order_is_decided_in_this_method": true, "net_moment_μB_per_formula_unit": 0.0, "site_moments_μB": {"Co": [2.94, -2.94], "O2": [0.37, -0.37]}, "list_of_orders": [{"order": "the ground state's order (spins opposed in none of the Co–Co pairs at 4.94 Å and all at 5.66 Å)", "energy_meV_per_magnetic_atom": -5.8}, {"order": "spins opposed in half of the Co–Co pairs at 4.94 Å and all at 5.66 Å", "energy_meV_per_magnetic_atom": -3.5}, {"order": "spins opposed in all of the Co–Co pairs at 4.94 Å and all at 5.66 Å", "energy_meV_per_magnetic_atom": -1.4}, {"order": "spins opposed in half of the Co–Co pairs at 4.94 Å and half at 5.66 Å", "energy_meV_per_magnetic_atom": -0.8}, {"order": "parallel spins", "energy_meV_per_magnetic_atom": 0}]}, "structure": {"cell": {"a": 6.99, "c": 11.319}, "sites": [["Ba", "4a", 0, 0, 0.25], ["Sr", "8h", 0.1769, 0.6769, 0], ["Co", "4b", 0, 0.5, 0.25], ["O", "4c", 0, 0, 0], ["O", "16l", 0.1397, 0.6397, 0.3506]], "relaxed_in": "r²SCAN+U (U = 2.3 eV on Co)", "starting_structure": "a calculated one from the Alexandria database"}, "ground_state": {"method": "r²SCAN+U", "program": "dft", "energy_above_hull_meV_per_atom": 0}, "notes_on_the_results": {"notes": ["By their coarse meshes of k-points, the list's energies can be several meV off.", "Spins are parallel out to 4.94 Å, and opposed in all of the Co–Co pairs at 5.66 Å and in none at 6.99 Å. The spins form alternating (001) layers, 5.7 Å apart.", "This is the lowest state found from eight collinear starts. The list's distances and energies, per Co, are from rougher runs with fewer k-points, on the structure relaxed from parallel spins. With the full k-points, and relaxed only where that promised a gain, this state lies 5.8 meV per Co below parallel spins. Relaxing this order promised next to no gain, so its structure is the one to which the parallel start relaxed. The list leaves out further states, from +2.0 up."]}}